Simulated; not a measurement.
{"formula": "La3Ni2Pd2Si4", "space_group": "Immm", "property": "plasma frequency and Fermi velocity", "method": {"name": "r²SCAN", "program": "The DFT code and BoltzTraP2 26.3.1", "known_error": "In our tests on 28 metals, its plasma frequencies missed the measured ones by 13% in the median and were mostly too high, most of all in the magnets Fe and FeSn, at 1.7 and 2.6 times the measured."}, "notes": ["BoltzTraP2 interpolated the bands from 1208 irreducible k-points. The sums over the Fermi surface are at 300 K, without spin–orbit coupling. The plasma frequency is Drude's, unscreened. All electrons are taken to have one mean free path λ, which isn't calculated. Correlations that make electrons heavier are left out."], "values": {"plasma_frequency_eV": 3.46, "rms_fermi_velocity_1e5_m_per_s": 3.78, "resistivity_times_mean_free_path_1e-16_ohm_m2": 16.5, "lowest_plasma_frequency_eV": 3.15, "highest_plasma_frequency_eV": 3.67, "resistivity_times_mean_free_path_along_best_axis_1e-16_ohm_m2": 14.3, "resistivity_times_mean_free_path_along_worst_axis_1e-16_ohm_m2": 21.3}, "structure": {"cell": {"a": 4.154, "b": 4.313, "c": 23.931}, "sites": [["La", "2a", 0, 0, 0], ["La", "4j", 0.5, 0, 0.145], ["Ni", "4j", 0.5, 0, 0.4026], ["Pd", "4i", 0, 0, 0.2481], ["Si", "4i", 0, 0, 0.4487], ["Si", "4j", 0.5, 0, 0.306]], "relaxed_in": "r²SCAN", "starting_structure": "a calculated one from the Open Quantum Materials Database"}, "ground_state": {"method": "r²SCAN", "program": "dft", "energy_above_hull_meV_per_atom": 48, "magnetic_order": "none"}, "notes_on_the_results": {"notes": ["The plasma frequency is 3.67 eV along a, 3.54 along b and 3.15 along c, with a root mean square of 3.46. On their own k-mesh, these sums have 0.63 states per eV and atom at the Fermi level.", "The resistivity times λ is 14.3 × 10⁻¹⁶ Ω m² along a, 15.3 along b and 21.3 along c, with a harmonic mean of 16.5."]}, "run_times": {"this_property": ["r²SCAN single point with band energies, 7 runs (11 atoms, 200 k-points): from 10 s (bands at 82 k-points) to 57 s (bands at 1,208 k-points) on 16 vCPUs (AMD EPYC), summing to 2.5 min.", "BoltzTraP2, band interpolation and Boltzmann transport, 4 runs (11 atoms, 8 bands): from 3 s (82 irreducible k-points) to 8 s (1,208 irreducible k-points) on 4 vCPUs (Intel Xeon), summing to 17 s.", "Together these used 41 vCPU-minutes."]}}